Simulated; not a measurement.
{"formula": "GdCu2O4", "space_group": "C2/c", "property": "a calculation that gave no result", "of": {"calculation": "a search for hops in a learned potential", "settings": {"ion": "O", "by": "interstitial"}}, "method": {"name": "a search for hops in a learned potential, for the crystal as relaxed in r²SCAN", "program": "UPET 0.3.1, and the DFT code"}, "notes": ["The remaining notes are on the crystal's structure and ground state.", "r²SCAN can choose the wrong magnetic order, or give one to a crystal that really has none."], "caution": "The crystal's structure or ground state is in some doubt; see the notes after the results.", "structure": {"cell": {"a": 7.926, "b": 9.613, "c": 5.656, "beta": 133.74}, "sites": [["Gd", "4e", 0, 0.3754, 0.25], ["Cu", "4a", 0, 0, 0], ["Cu", "4c", 0.25, 0.25, 0], ["O", "8f", 0.1526, 0.178, 0.1901], ["O", "8f", 0.2145, 0.4244, 0.1019]], "relaxed_in": "r²SCAN", "starting_structure": "a calculated one from the Materials Project"}, "ground_state": {"method": "r²SCAN", "program": "dft", "energy_above_hull_meV_per_atom": 0, "magnetic_order": "antiferromagnetic"}, "notes_on_the_results": {"notes": ["No barrier is given for interstitial O, since the search in the learned potential failed to reach the saddle of a hop that may decide the barrier. So DFT had no sound path to calculate. The search ran in the learned potential PET-OMat, in a supercell of 84 atoms that repeats every 9.6 Å, with the crystal's lattice held. The interstitial and its saddles were then relaxed again in a cell of 252 atoms (13.2 Å), whose energies are given. The potential has no notion of charge. The interstitial can rest in several forms. Form A is at (0.07, 0.58, 0.43), with 1 O at 1.43 Å. Form B, which is 0.08 eV higher, is at (0.52, 0.66, 0.06), with 1 Cu at 1.83 Å and 1 O at 1.40 Å. Form C, which is 0.18 eV higher, is at (0.31, 0.70, 0.14), with 2 Gd at 2.20 Å and 1 O at 1.40 Å. Form D, which is 0.21 eV higher, is at (0.20, 0.89, 0.18), with 1 Cu at 1.79 Å and 1 O at 1.44 Å. Energies are counted from the interstitial's lowest form. The interstitial's lowest hops are one from form A to form D, in which 2 atoms move together, by 0.93 and 0.85 Å, with its saddle at 0.23 eV; one from form B to form C, in which 2 atoms move together, by 0.83 and 0.76 Å, at 0.50 eV; one from form B to form C, in which 2 atoms move together, by 2.24 and 0.76 Å, at 0.82 eV; one from form A to form D, in which 2 atoms move together, by 2.61 and 0.93 Å, at 0.92 eV; one from form C to form D, in which 2 atoms move, but not in step, by 2.24 and 2.12 Å, at 1.16 eV. Of 40 candidate hops, 17 were followed to a saddle. The search dropped 4 of the 40 beforehand, for lying over about 5 eV halfway or for sliding to another resting place. As the potential relaxes them, without DFT, the hops that it followed to a saddle cross the crystal along one line at 1.16 eV, which is at best an upper limit. That figure doesn't count as a value. Halfway along, and roughly relaxed by the potential in the smaller cell, 2 hops whose saddles weren't reached lie at 0.41 eV and 0.61 eV. The search broke down there, so that is no result. Their bands had their highest images at 14.70 eV and 31.69 eV when given up, which is no result either. Every barrier, place, length and energy here, but the perfect crystal's, comes from structures that the learned potential relaxed and DFT didn't. Fixed settings of the search for hops, unless a run says otherwise: BFGS relaxes the defect's forms to 0.015 eV/Å or for 150 steps, whichever comes first. Each hop is first relaxed halfway along, in up to 5 of the roomiest ways past the atoms in between. Only hops that may bear on a barrier, and a few more, get a band, by one of those ways. Another way gets one only if its middle lies below that band's top, so a lower way can be missed. A band starts with 5 to 9 images between its ends, and has springs of 1 eV/Å² and the improved tangent. FIRE moves it to 0.3 eV/Å or for 25 steps, and then, with its top image climbing and looser limits for the others, to 0.04 eV/Å or for 80 steps. A band that passes a resting place is split there. A top image that hasn't settled is then moved on its own, by BFGS. A hop is given up if its ends relax to other places, if over 0.12 eV/Å is left on its top image, or if an atom jumps over 2.2 Å between images. In a larger cell BFGS relaxes each form and saddle to 0.01 eV/Å or for 110 steps, with a saddle kept from moving along its unstable mode, or along its band if none is found. It counts as lost there if its fastest atom's distance to one of its 4 nearest neighbours changes by over 0.3 Å. Any band still running 120 minutes into the search is stopped, and so is any relaxation at 180 minutes. Fixed settings of the denser bands in PET-OMat: up to 12 hops that still have no saddle, and may decide the easiest path or the barrier that was asked for, get such bands from two starts, and keep the lower. Those have 7 to 35 images between their ends, whatever number the run has set, and springs of 5 eV/Å². FIRE moves them whole for up to 250 steps, and only then do their top images climb, by BFGS. They are given up 220 minutes into the search, and in this potential the search's other two limits on time are 180 minutes longer than usual. Within one search, any second potential only recalculates the energies, with no atom moved, and its figures aren't given here.", "The remaining notes are on the crystal's structure and ground state.", "Without a U, the gap in r²SCAN of a compound with moments on an open d shell can be several times too narrow."]}, "run_times": {"this_calculation": ["The learned potential PET-OMat, relaxations and nudged elastic bands for an interstitial's hops, then single points of the smaller cell in MACE-MPA-0 (85 atoms, at least 17 paths, minima and saddles relaxed again with 253 atoms): 4.5 h on 16 vCPUs (AMD EPYC)."]}}